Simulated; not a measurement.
{"formula": "Bi2MnF12", "space_group": "P1", "property": "magnetic ground state among collinear orders", "method": {"name": "r²SCAN+U (U = 1.7 eV on Mn)", "program": "dft", "known_error": "On oxides and halides with a U in our tests, it told rightly whether a magnet has a net moment or is an antiferromagnet in 158 of 184, missed measured ordered moments by 0.3 μB on average, and gave an order to 10 of 11 that really have none. Its competing phases and elements may have used one too. Put on one zero, their energies agreed within 0.13 meV per atom in nine of ten, but about one magnetic run in fifty ended in another state."}, "notes": ["The moments are spins alone, and a site's is that within a sphere whose radius is about 0.4 of its atom's shortest bond.", "A label such as F9 counts that element's sites, in the structure's order.", "The values with spin–orbit coupling rest on a further run, with no atom moved and the spins started along c. All the others leave it out.", "In our tests on five chlorides and bromides, the gap in r²SCAN with a U was up to 1.5 eV too narrow. We have tested no fluoride, whose gap may be several eV too narrow."], "caution": "Some of these results are doubtful; see the notes after them.", "structure": {"cell": {"a": 5.171, "b": 5.176, "c": 8.285, "alpha": 101.7, "beta": 97.57, "gamma": 108.77}, "sites": [["Bi", "1a", 0, 0, 0], ["Bi", "1a", 0.3809, -0.0401, 0.6522], ["Mn", "1a", 0.7003, 0.5283, 0.3178], ["F", "1a", 0.0134, 0.7588, 0.7196], ["F", "1a", 0.0876, 0.6926, 0.4176], ["F", "1a", 0.1988, 0.7416, 0.0536], ["F", "1a", 0.2312, 0.2201, 0.5634], ["F", "1a", 0.3335, 0.3553, 0.2193], ["F", "1a", 0.3668, 0.208, 0.8892], ["F", "1a", 0.5128, 0.7297, 0.7919], ["F", "1a", 0.6026, 0.7725, 0.4848], ["F", "1a", 0.6736, 0.2853, 0.4384], ["F", "1a", 0.754, 0.796, 0.1992], ["F", "1a", 0.7855, 0.313, 0.1558], ["F", "1a", 0.7799, 0.2187, 0.7466]], "relaxed_in": "r²SCAN+U (U = 1.7 eV on Mn)", "starting_structure": "a calculated one from the Open Quantum Materials Database"}, "values": {"magnetic_order": "ferromagnetic", "kind_of_order_is_decided_in_this_method": false, "net_moment_μB_per_formula_unit": 3.0, "magnetisation_T": 0.17, "site_moments_μB": {"Mn": 2.44, "F9": 0.05}, "with_spin_orbit": {"sizes_of_spin_moments_μB": {"Mn": 2.44}, "net_spin_moment_μB_per_formula_unit": 3.0}, "without_it_on_the_same_k_points": {"sizes_of_spin_moments_μB": {"Mn": 2.44}, "net_spin_moment_μB_per_formula_unit": 3.0}, "list_of_orders": [{"order": "parallel spins", "energy_meV_per_magnetic_atom": 0}, {"order": "spins opposed in none of the Mn–Mn pairs at 5.17 Å and all at 8.28 Å", "energy_meV_per_magnetic_atom": 0.0}, {"order": "spins opposed in half of the Mn–Mn pairs at 5.17 Å and all at 8.28 Å", "energy_meV_per_magnetic_atom": 0.1}, {"order": "spins opposed in half of the Mn–Mn pairs at 5.17 Å and none at 8.28 Å", "energy_meV_per_magnetic_atom": 0.1}, {"order": "spins opposed in all of the Mn–Mn pairs at 5.17 Å and all at 8.28 Å", "energy_meV_per_magnetic_atom": 0.8}]}, "ground_state": {"method": "r²SCAN+U", "program": "dft", "energy_above_hull_meV_per_atom": 28}, "notes_on_the_results": {"notes": ["By their coarse meshes of k-points, the list's energies can be several meV off.", "The lowest orders that were compared lie within 1 meV per magnetic atom of each other, so in this method the crystal would order only below about 10 K, if at all, unless other pairs of spins couple more strongly.", "The crystal's relaxation moved far from the starting structure.", "Learned potentials relaxed some other structures of this formula and put them higher, and DFT didn't calculate them, so one may still be lower.", "The magnetic order is undecided, since the lowest states are too close to rank with confidence. One of them has opposed spins and no net moment, and the values are for another.", "This is the lowest state found from 13 collinear starts. The list's distances and energies, per Mn, are from rougher runs with fewer k-points, on the structure relaxed from parallel spins. With the full k-points, and relaxed only where that promised a gain, the best other state lies within 0.1 meV per Mn of it. The gap depends on the order: in r²SCAN+U and on the same k-points, another state, with opposed spins and no net moment, has a gap that is 0.05 eV wider. In the rougher runs, an opposed order at +0.8 meV per Mn has a gap in r²SCAN+U that is 0.11 eV wider than parallel spins'. The list leaves out further states, from +0.8 up."]}}